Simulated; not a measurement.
{"formula": "Zr3NiRu2Ga3", "space_group": "P-62m", "property": "Mössbauer parameters", "of": {"nucleus": "99Ru"}, "method": {"name": "r²SCAN", "program": "dft", "known_error": "In our tests its isomer shifts missed 11 measured ones by 0.06 mm/s on average, of a range of 1.9."}, "notes": ["The parameters are for atoms at rest. Velocities are for the γ ray of 89.4 keV. The coupling is eQVzz, for the excited level's tabulated quadrupole moment Q of +231 mb (Stone, IAEA, INDC(NDS)-0833, 2021).", "The isomer shift is against Ru metal, from the density at the nucleus by a straight line that is fitted to the measured shifts of 11 sites. Four of those are complex ions, which we calculated in salts of our own choice. We haven't compared this nucleus's calculated couplings with measured ones."], "values": {"sites": {"Ru": {"isomer_shift_mm_per_s": 0.02, "quadrupole_coupling_mm_per_s": 0.76, "Vzz_1e21_V_per_m2": 9.85, "asymmetry": 0, "Vzz_axis": "along c"}}}, "structure": {"cell": {"a": 7.136, "c": 3.352}, "sites": [["Zr", "3f", 0.3992, 0, 0], ["Ni", "1a", 0, 0, 0], ["Ru", "2d", "1/3", "2/3", 0.5], ["Ga", "3g", 0.7448, 0, 0.5]], "relaxed_in": "r²SCAN", "starting_structure": "a calculated one from the Open Quantum Materials Database"}, "ground_state": {"method": "r²SCAN", "program": "dft", "energy_above_hull_meV_per_atom": 35, "magnetic_order": "none"}, "notes_on_the_results": {"notes": ["By Löwdin's projections, Ru's d orbitals hold 7.44 electrons, and dxy + dx²−y² − (dxz + dyz)/2 − dz² is +0.04, with z along the axis of Vzz. These counts move charge from anions to cations, so they compare only between sites with like neighbours, and to about 0.03 electron. A positive imbalance makes Vzz more positive, but uneven p orbitals, which aren't counted, often outweigh it."]}, "run_times": {"this_property": ["r²SCAN single point with electric field gradients (9 atoms, 3,456 k-points): 25 s on 16 vCPUs (AMD EPYC).", "r²SCAN single point with electric field gradients (9 atoms, 1,539 k-points): 54 s on 4 vCPUs (AMD EPYC).", "r²SCAN single point (9 atoms, 735 k-points): 41 s on 4 vCPUs (AMD EPYC).", "Together these used 13 vCPU-minutes."]}}